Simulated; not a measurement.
{"formula": "Ag4Al3", "space_group": "C2/m", "property": "optical response and colour of a metal", "method": {"name": "r²SCAN", "program": "dft", "known_error": "In our tests on 21 metals, its reflectance near 633 nm missed the measured one by 4 percentage points in the median, but by 19 to 28 in copper, TiN and AuAl₂, and in an earlier test by 38 in VN."}, "notes": ["The spectrum is that of independent particles, without local fields or spin–orbit coupling. The free electrons' damping isn't calculated, but taken as 0.1 eV. The transitions between bands are smeared by 0.1 eV, and their lifetimes, which would smooth peaks and dips, are left out.", "A reflectance is a flat surface's at normal incidence, and the colour is that of its mirror reflection in daylight. They and ε are means over polarisations. The film is free-standing and has that mean ε, and the sunlight is AM1.5G. The sphere is far smaller than the wavelength, and a value for a range is a mean over photon energy.", "r²SCAN puts the filled d bands of Ag too high, so any transitions from them begin too low, in a true metal by some tenths of an eV.", "The lowest plasmon is taken as the first energy at which ε₁ rises through zero with an ε₂ under 2, or under 5 if that zero is sharp. The strongest peak of energy loss can lie far higher. Over 8 eV ε₁ often grazes zero, so the plasmon can be many eV wide, and another zero could have counted. Its energy hasn't been tested against measurement."], "structure": {"cell": {"a": 12.161, "b": 2.884, "c": 7.155, "beta": 113.46}, "sites": [["Ag", "4i", 0.132, 0, 0.4289], ["Ag", "4i", 0.2899, 0, 0.859], ["Al", "2a", 0, 0, 0], ["Al", "4i", 0.4226, 0, 0.2802]], "relaxed_in": "r²SCAN", "starting_structure": "a calculated one from the Alexandria database"}, "values": {"unscreened_plasma_energy_of_free_electrons_eV": 6.52, "least_unscreened_plasma_energy_over_polarisations_eV": 5.94, "polarisation_of_plasmon_and_onset": "in the direction in which the crystal conducts best", "lowest_plasmon_eV": 9.6, "interband_onset_eV": null, "reflectance_percent": {"450 nm": 71, "550 nm": 72, "633 nm": 75, "650 nm": 76}, "permittivity_at_633_nm": {"ε1": -19, "ε2": 20}, "interband_ε2": {"0.5 eV": 80, "0.75 eV": 63, "1 eV": 67, "1.25 eV": 46, "1.5 eV": 31, "2 eV": 19, "3 eV": 10, "5 eV": 3.5}, "plasmonic_quality_−ε1/ε2_at_633_nm": 0.96, "colour_CIELAB": {"L*": 88, "a*": 1, "b*": 2, "C*": 2}, "sunlight_absorbed_by_an_opaque_piece_percent": 24, "daylight_through_a_10_nm_film_percent": 20, "width_of_hyperbolic_range_eV": 0.0, "absorption_of_a_small_sphere_in_water_um2_per_um3": {"400 to 700 nm": 12, "700 to 1350 nm": 2.6}, "mean_interband_ε2_from_800_to_2500_nm": 56}, "ground_state": {"method": "r²SCAN", "program": "dft", "energy_above_hull_meV_per_atom": 22, "magnetic_order": "none"}, "notes_on_the_results": {"notes": ["The free electrons' plasma energy is 6.52 eV (7.0 along b, 6.6 at 31° from a and 5.9 at 54° from c). The plasmon is given for light polarised in the direction in which the crystal conducts best. With the transitions between bands, the lowest plasmon lies at 9.60 eV, where that polarisation's ε₁ rises through zero and ε₂, with the free electrons' part, is 1.9.", "For light polarised in the direction in which the crystal conducts best, the ε₂ of the transitions between bands is already over 1 at 0.3 eV, the lowest energy that is looked at, so no onset is given. A clear window, in which it stays under 1 just above the plasmon, is looked for only where the plasmon lies under 5 eV.", "At 633 nm, by axis, ε is −26 + 17i at 17° from c, −21 + 17i along b and −9.9 + 25i at 41° from a. Depending on the polarisation, the reflectance runs from 65 to 82%, a contrast of 17 points.", "The absorption of a small sphere of it in water has no strong, clear peak between 0.5 and 5 eV, but rises to 152 μm² per μm³ by 5 eV. The sphere's plasmon needs ε₁ near −3.5 and a small ε₂.", "The remaining notes are on the crystal's structure and ground state.", "Another structure of this formula, one from Alexandria in space group Immm, lies 10 meV per atom below the crystal."]}, "run_times": {"this_property": ["r²SCAN single point with independent-particle optics (7 atoms, 525 k-points, 79 bands, k·p interpolation between the k-points): 1.9 min on 4 vCPUs (Intel Xeon)."]}}